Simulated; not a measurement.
{"formula": "Y2Fe2Al2C", "space_group": "C2/m", "property": "electric field gradients and quadrupole couplings", "method": {"name": "r²SCAN", "program": "dft", "known_error": "In our tests on 74 crystals, none a known magnet or with a U, 83 quadrupole couplings lay typically 10% from the measured ones, but small ones can be far off, and in four salts with nearly degenerate d orbitals Fe's Mössbauer splittings were mostly 1.6 to 3 times too large."}, "notes": ["The gradients are for atoms at rest. Vzz is the tensor's principal value of largest size. A coupling is the size of eQVzz/h, for the isotope's tabulated quadrupole moment Q (Stone, IAEA, INDC(NDS)-0833, 2021).", "The gradients are those of the magnetic state, whose order, uneven filling of the orbitals or slight distortion can give a site a gradient or an asymmetry that the structure's symmetry forbids. Where it makes a site's atoms differ, the largest is given. An NQR line leaves out the hyperfine field of that order, which would split it.", "The remaining notes are on the crystal's structure and ground state.", "r²SCAN puts the magnetic metals Cr, Fe and Co too low in energy beside many of their compounds, so one that has been made can seem unstable, most of all where that element is among its competing phases.", "r²SCAN can give a metal moments that are too large, or that the real one lacks, and can choose the wrong order."], "caution": "Some of these results are doubtful; see the notes after them.", "values": {"sites": {"Y": {"Vzz_1e21_V_per_m2": -3.8, "asymmetry": 0.84}, "Fe": {"Vzz_1e21_V_per_m2": -4.55, "asymmetry": 0.32}, "Al": {"Vzz_1e21_V_per_m2": -1.61, "asymmetry": 0.92, "Vzz_axis": "at 55° to its shortest bond (to Fe)", "isotope": "27Al", "quadrupole_coupling_size_MHz": 5.69, "highest_NQR_line_MHz": 1.53}, "C": {"Vzz_1e21_V_per_m2": -1.71, "asymmetry": 0.49}}}, "structure": {"cell": {"a": 12.335, "b": 3.615, "c": 7.455, "beta": 133.16}, "sites": [["Y", "4i", 0.4347, 0, 0.1428], ["Fe", "4i", 0.1908, 0, 0.3192], ["Al", "4i", 0.1421, 0, 0.6072], ["C", "2a", 0, 0, 0]], "relaxed_in": "r²SCAN", "starting_structure": "a calculated one, made by putting other elements into a structure from the Materials Project or the Crystallography Open Database and relaxing it with the learned potential PET-OMat"}, "ground_state": {"method": "r²SCAN", "program": "dft", "energy_above_hull_meV_per_atom": 73, "magnetic_order": "antiferromagnetic"}, "notes_on_the_results": {"notes": ["By Löwdin's projections, Al's p orbital along the axis of Vzz holds 0.92 electrons, and the two across it 0.82 each on average. These counts move charge from anions to cations, so they compare only between sites with like neighbours, and to about 0.03 electron. In our tests an imbalance of under 0.2 electron followed the gradient poorly.", "At Y, Fe and C, a coarser mesh of k-points may change the gradient by up to a quarter, or by 0.04 × 10²¹ V/m² where it is small.", "Where the asymmetry is near 1, Vzz's sign and axis say little.", "The remaining notes are on the crystal's structure and ground state.", "The crystal's relaxation moved far from the starting structure."]}, "run_times": {"this_property": ["r²SCAN single point with electric field gradients, 2 runs (14 atoms, spin-polarised): 52 s (360 k-points) and 1.9 min (756 k-points) on 16 vCPUs (AMD EPYC).", "r²SCAN single point (14 atoms, 384 k-points, spin-polarised): 76 s on 16 vCPUs (AMD EPYC).", "Together these used 65 vCPU-minutes."]}}